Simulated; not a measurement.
{"fragment": "CNH", "formula": "CHN", "covered_by": "Si*, 24 in the cell, or 15.3 a nm²", "face": "IrSi(011)", "about": "Part of a network of reactions for the thermal atomic layer deposition of IrSi on itself. The slab was cut from the crystal at rev-vdW-DF2's lattice (a = 5.556, b = 3.295, c = 6.265 Å), and is 7.4 Å thick, with its lowest 50% of atoms held and Si outermost. In rev-vdW-DF2 it had the lowest surface energy, by only 1 to 3%, of 38 endings of 9 low-index faces that aren't polar, each in its smallest cell, at chemical potentials midway between those of the film's equilibria with its two neighbouring solids. In rev-vdW-DF2's tests of this slab with Cl, CO and an adatom, a finer k-mesh than the energies' moved an energy of adsorption by up to 0.03 eV (1.6%), and more held layers by 0.07 eV (4.1%), where the percentages are of those energies' mean size.", "method": "Plane-wave PAW DFT in our DFT code. rev-vdW-DF2 made the structures and vibrations, from starts that learned potentials proposed, and r²SCAN+rVV10, optB88-vdW and RPBE are single points on those structures. optB88-vdW is close kin to rev-vdW-DF2, so their agreement shows little. RPBE has no dispersion, so it binds large fragments too weakly, to the slab and to each other. A star marks what is adsorbed. Energies are electronic, with no zero-point energy unless they say so. PET-MAD ran with D3 dispersion. The slab is Ir48Si48, with its lowest 48 atoms held, in a cell of 1.57 nm² by 25 Å, with a dipole correction. Its k-mesh is 2×2 shifted for structures and 2×2 shifted for energies, which are extrapolated from a Gaussian smearing of 0.2 eV. Each energy had a search for lower electronic states. rev-vdW-DF2's also tested for a magnet, and the other methods have spin only where it found one. In a bond or a structure the slab's atoms are marked (s) and the layer's (l), and z is from the slab's highest atom under the layer alone. Atoms count as bonded within 1.22 times the sum of their covalent radii plus 0.1 Å, and hollows of different stacking aren't told apart. Wavenumbers are with the slab held still, so by the reduced mass the stretch of a bond to one of its atoms is too low, by up to about half where that atom is much the lighter. The layer is held still too, so the stretch of a heavy atom's bond to one of its light atoms can be several times too low. The layer serves as the surface. Its atoms stay near their places in the lowest arrangement found in which all touch the slab, and none of the slab's moves by over about 1.8 Å. Each energy is taken against that layer alone. Whatever the equation names is added to the whole layer. Whether such a layer would form, or last at a process's temperature, isn't tested here.", "the_layer_alone_in_rev-vdW-DF2": {"copies_by_their_bonds": {"Si to 2 Ir and 1 Si": 7, "Si to 1 Si": 7, "Si to 1 Ir and 1 Si": 6, "Si to 1 Ir and 2 Si": 3, "Si to 2 Ir": 1}, "contacts_of_bonding_length_between_copies": {"Si–Si": 36}}, "known_errors": ["Against 9 binding energies of H, O and small molecules on Ru, Rh and Ir, derived from measurements, the mean absolute error was 0.33 eV (29% of the mean size) in rev-vdW-DF2, 0.49 (43%) in r²SCAN+rVV10, 0.33 (29%) in optB88-vdW and 0.29 (25%) in RPBE. In rev-vdW-DF2, all of them were too strong. RPBE's error is mostly that of NH₃ and two alkanes, which it binds too weakly or not at all. In rev-vdW-DF2, 7 differences between them of over 0.2 eV (0.61 on average) were 25% off, and 100% had the right sign. So rev-vdW-DF2 missed our pass mark (0.2 eV and 25%, with differences under 50% off and 85% right in sign). Trends between faces are barely tested. No measured case had a halogen, a precursor or a large ligand, or was on Mo or a compound.", "That check is of clean faces. Among spectators only two values were checked, water's binding among O on Ru and CO's barrier to burning among O on Rh (with 0.44 of a layer, against the measured 0.5), and the mean absolute error was 0.18 eV (20% of the mean size) in rev-vdW-DF2, 0.33 (37%) in r²SCAN+rVV10, 0.18 (21%) in optB88-vdW and 0.27 (30%) in RPBE. These are too few for a pass.", "A lower arrangement may exist. A fragment that is no step's reactant has seldom had such a start.", "Of 161 random states and tops on covered faces, a search twice as long from another seed found one lower by over 0.1 eV for 29 (18%), by 1.12 eV at most, and only a higher one for 25. It found one for 1 of the 2 that had none.", "In 14 random cases with no spin in the narrower cells, VASP's r²SCAN+rVV10 gave the saddles' heights over their two ends within 0.008 eV of this program's on average (1.0% of their mean size), and 0.04 eV at worst."], "search": "The learned potential PET-MAD relaxed 40 starts, and then 16 changes to the lowest. Another learned potential relaxed the lowest again, with more starts. DFT relaxed 3 of the proposed structures.", "reaction": "CH4(g) + NH3(g) → CNH* + 3 H2(g)", "its_energy_eV": {"covered": {"rev-vdW-DF2": 1.77, "r²SCAN+rVV10": 1.88, "optB88-vdW": 1.62, "RPBE": 2.56, "range": "0.94 eV, 48% of their mean size (0.26 eV without RPBE)", "signs": "agree"}, "clean": {"rev-vdW-DF2": 1.65, "r²SCAN+rVV10": 1.88, "optB88-vdW": 1.64, "RPBE": 2.26}}, "rise_from_the_clean_face_eV": {"rev-vdW-DF2": 0.13, "r²SCAN+rVV10": 0.0, "optB88-vdW": -0.02, "RPBE": 0.3, "range": "0.32 eV, 284% of their mean size (0.15 eV without RPBE)", "signs": "too near zero to tell"}, "in_rev-vdW-DF2": {"bonded": "C to 2 Si; N to 1 Si", "bonded_on_the_clean_face": "C to 2 Ir and 1 Si; N to 1 Si", "bonds_to_the_slab_Å": {"C1–Si(l)": [1.84, 1.88], "N2–Si(l)": [1.83]}, "own_bonds_Å": {"C1–N2": 1.35, "N2–H3": 1.03}, "bader_charge_e": -1.9, "bader_charges_e": {"C1": -0.87, "N2": -1.39, "H3": 0.36}, "work_function_eV": {"the_layer_alone": 4.74, "with_it": 4.65}, "structure_Å": "C1 0.00 0.00 2.40; N2 -1.25 0.49 2.54; H3 -1.33 1.44 2.95; Si(l) -0.03 -1.79 1.80; Si(l) 1.42 1.16 2.38; Si(l) -2.37 0.26 1.10"}, "doubts": ["Some of these results are doubtful; see the notes after them."], "notes_on_the_results": {"doubts": ["CNH* moves distant atoms of the slab or the layer by up to 0.49 Å, so its energy may include a change of the face itself.", "In rev-vdW-DF2 1 of 3 starts of CNH* didn't stay as they were. The lowest of those moved an atom of the surface by 1.7 Å, 0.15 eV above the given state.", "The layer itself may not last. In rev-vdW-DF2 a structure of it in which a copy rose out of contact with the slab lay 0.23 eV lower, and was set aside."]}, "run_times": ["a search for a fragment's layers with the learned potential PET-MAD (132 atoms): 5,184 s on 16 vCPUs (AMD EPYC).", "anneals by molecular dynamics, and relaxations with a learned potential, and not DFT (120 atoms): 86 s on one shared H100.", "relaxations with a learned potential, and not DFT, 2 runs (120 to 123 atoms): 2 to 28 s each on one shared H100.", "rev-vdW-DF2 relaxation of a slab in our DFT code, 8 runs (120 to 123 atoms): 111 to 473 s each on 16 vCPUs (AMD EPYC, Intel Xeon).", "rev-vdW-DF2 single point on a slab in our DFT code, with a search for lower electronic states, 4 runs (120 to 123 atoms): 84 to 463 s each on 16 vCPUs (AMD EPYC, Intel Xeon).", "a search for a fragment's poses with the learned potential PET-MAD (123 atoms): 288 s on 16 vCPUs (AMD EPYC).", "r²SCAN+rVV10 single point on a slab in our DFT code, with a search for lower electronic states, 2 runs (120 to 123 atoms): 167 to 218 s each on 16 vCPUs (AMD EPYC, Intel Xeon).", "optB88-vdW single point on a slab in our DFT code, with a search for lower electronic states, 2 runs (120 to 123 atoms): 51 to 53 s each on 16 vCPUs (AMD EPYC, Intel Xeon).", "RPBE single point on a slab in our DFT code, with a search for lower electronic states, 2 runs (120 to 123 atoms): 39 to 92 s each on 16 vCPUs (Intel Xeon).", "rev-vdW-DF2 force constants of an adsorbate by finite differences in our DFT code (123 atoms): 643 s on 16 vCPUs (Intel Xeon)."]}